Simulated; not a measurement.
{"series": "Core levels after a step on hydroxylated hexagonal La₂O₃(0001), with 10.0 OH per nm²: first HfL₄ binds at O–H and loses L as HL; and in this step the grafted group loses L as HL to another O–H", "what_changes": "the ligand L", "about": "These values are gathered from the members' own records, and the series may have further members that aren't given here. A pair of members is compared in the methods that have both. The methods disagree on it if two put it in opposite orders, each by more than any stated margin, and it's otherwise too close to tell if one is within that margin. Signs are counted likewise. A percentage is null where the mean size is within the margin. Agreement between methods doesn't show that they're right.", "quantities": [{"quantity": "Hf 4f7/2 binding energy from the clean face's vacuum level, in eV", "methods_and_checks": ["Plane-wave PAW DFT in VASP 6.6.1, as the difference of total energies with and without a core hole, corrected on a surface for the hole's periodic images. Each functional takes the same structure, which r²SCAN+rVV10 in our DFT code relaxed, mostly from a learned potential's proposal. Each element's binding energies are tied to one measured line, so the functionals' agreement on their size shows little, and it's their changes between members that test them. The runs have a frozen core, and on our test molecules r²SCAN's 2p shifts of Al, Si, P and S were on average 6 to 7% larger than all-electron PySCF's, by up to 0.6 eV, and some metals' were off by as large a share or more. A small shift whose initial- and final-state parts nearly cancel can be off by a larger one. A member with unlike atoms of an element gives the sort that its note names. Unless the quantity names an element, that atom can be of another element from one member to the next, as the one that binds comes first. Outside metals each face has its own zero, its vacuum level, so a change of binding energy between faces includes that of their potentials, and spectra wouldn't show it as it stands. Members can differ in their site and coverage, and their own records have the known errors."], "members": [{"member": "NEtMe", "note": "4f7/2 of Hf in C6H16HfN2, bonded to 2 N, and to 3 O of the surface; its own record has a doubt; its sort is unchecked against measurements. Its energy was slow to settle, as La₂O₃'s is without a hole too.", "r²SCAN": 18.49, "HSE06": 18.45, "PBEsol": 18.2}, {"member": "NMe₂", "note": "4f7/2 of Hf in C4H12HfN2, bonded to 2 N, and to 3 O of the surface; its own record has a doubt; its sort is unchecked against measurements. Its energy was slow to settle, as La₂O₃'s is without a hole too.", "r²SCAN": 18.47, "HSE06": 18.46, "PBEsol": 18.2}], "agreement": {"margin": 0.1, "all methods": {"on_each_member's_sign": {"agree": 2, "disagree": 0}, "on_each_pair's_order": {"agree": 0, "disagree": 0, "too_close_to_tell": 1}}, "HSE06 against r²SCAN": {"on_each_member's_sign": {"agree": 2, "disagree": 0}, "on_each_pair's_order": {"agree": 0, "disagree": 0, "too_close_to_tell": 1}, "mean_difference": -0.025, "mean_absolute_difference_as_percent_of_the_mean_size": 0.1, "mean_absolute_difference_in_changes_between_members_as_percent_of_their_mean_size": null}, "PBEsol against r²SCAN": {"on_each_member's_sign": {"agree": 2, "disagree": 0}, "on_each_pair's_order": {"agree": 0, "disagree": 0, "too_close_to_tell": 1}, "mean_difference": -0.28, "mean_absolute_difference_as_percent_of_the_mean_size": 1.5, "mean_absolute_difference_in_changes_between_members_as_percent_of_their_mean_size": null}}}, {"quantity": "N 1s binding energy from the clean face's vacuum level, in eV", "methods_and_checks": ["Plane-wave PAW DFT in VASP 6.6.1, as the difference of total energies with and without a core hole, corrected on a surface for the hole's periodic images. Each functional takes the same structure, which r²SCAN+rVV10 in our DFT code relaxed, mostly from a learned potential's proposal. Each element's binding energies are tied to one measured line, so the functionals' agreement on their size shows little, and it's their changes between members that test them. The runs have a frozen core, and on our test molecules r²SCAN's 2p shifts of Al, Si, P and S were on average 6 to 7% larger than all-electron PySCF's, by up to 0.6 eV, and some metals' were off by as large a share or more. A small shift whose initial- and final-state parts nearly cancel can be off by a larger one. A member with unlike atoms of an element gives the sort that its note names. Unless the quantity names an element, that atom can be of another element from one member to the next, as the one that binds comes first. Outside metals each face has its own zero, its vacuum level, so a change of binding energy between faces includes that of their potentials, and spectra wouldn't show it as it stands. Members can differ in their site and coverage, and their own records have the known errors."], "members": [{"member": "NEtMe", "note": "1s of N in C6H16HfN2, bonded to 2 C and Hf; its own record has a doubt; its sort is unchecked against measurements. Its energy was slow to settle, as La₂O₃'s is without a hole too.", "r²SCAN": 400.97, "HSE06": 401.02, "PBEsol": 401.09}, {"member": "NMe₂", "note": "1s of N in C4H12HfN2, bonded to 2 C and Hf; its own record has a doubt; its sort is unchecked against measurements. Its energy was slow to settle, as La₂O₃'s is without a hole too.", "r²SCAN": 400.96, "HSE06": 401.01, "PBEsol": 401.08}], "agreement": {"margin": 0.1, "all methods": {"on_each_member's_sign": {"agree": 2, "disagree": 0}, "on_each_pair's_order": {"agree": 0, "disagree": 0, "too_close_to_tell": 1}}, "HSE06 against r²SCAN": {"on_each_member's_sign": {"agree": 2, "disagree": 0}, "on_each_pair's_order": {"agree": 0, "disagree": 0, "too_close_to_tell": 1}, "mean_difference": 0.05, "mean_absolute_difference_as_percent_of_the_mean_size": 0.0, "mean_absolute_difference_in_changes_between_members_as_percent_of_their_mean_size": null}, "PBEsol against r²SCAN": {"on_each_member's_sign": {"agree": 2, "disagree": 0}, "on_each_pair's_order": {"agree": 0, "disagree": 0, "too_close_to_tell": 1}, "mean_difference": 0.12, "mean_absolute_difference_as_percent_of_the_mean_size": 0.0, "mean_absolute_difference_in_changes_between_members_as_percent_of_their_mean_size": null}}}, {"quantity": "C 1s binding energy from the clean face's vacuum level, in eV", "methods_and_checks": ["Plane-wave PAW DFT in VASP 6.6.1, as the difference of total energies with and without a core hole, corrected on a surface for the hole's periodic images. Each functional takes the same structure, which r²SCAN+rVV10 in our DFT code relaxed, mostly from a learned potential's proposal. Each element's binding energies are tied to one measured line, so the functionals' agreement on their size shows little, and it's their changes between members that test them. The runs have a frozen core, and on our test molecules r²SCAN's 2p shifts of Al, Si, P and S were on average 6 to 7% larger than all-electron PySCF's, by up to 0.6 eV, and some metals' were off by as large a share or more. A small shift whose initial- and final-state parts nearly cancel can be off by a larger one. A member with unlike atoms of an element gives the sort that its note names. Unless the quantity names an element, that atom can be of another element from one member to the next, as the one that binds comes first. Outside metals each face has its own zero, its vacuum level, so a change of binding energy between faces includes that of their potentials, and spectra wouldn't show it as it stands. Members can differ in their site and coverage, and their own records have the known errors."], "members": [{"member": "NEtMe", "note": "1s of C in C6H16HfN2, bonded to 3 H and N; its own record has a doubt; its sort is unchecked against measurements. Its energy was slow to settle, as La₂O₃'s is without a hole too.", "r²SCAN": 289.05, "HSE06": 289.09, "PBEsol": 288.97}, {"member": "NMe₂", "note": "1s of C in C4H12HfN2, bonded to 3 H and N; its own record has a doubt; its sort is unchecked against measurements. Its energy was slow to settle, as La₂O₃'s is without a hole too.", "r²SCAN": 289.33, "HSE06": 289.38, "PBEsol": 289.25}], "agreement": {"margin": 0.1, "all methods": {"on_each_member's_sign": {"agree": 2, "disagree": 0}, "on_each_pair's_order": {"agree": 1, "disagree": 0}}, "HSE06 against r²SCAN": {"on_each_member's_sign": {"agree": 2, "disagree": 0}, "on_each_pair's_order": {"agree": 1, "disagree": 0}, "mean_difference": 0.045, "mean_absolute_difference_as_percent_of_the_mean_size": 0.0, "mean_absolute_difference_in_changes_between_members_as_percent_of_their_mean_size": 3.6}, "PBEsol against r²SCAN": {"on_each_member's_sign": {"agree": 2, "disagree": 0}, "on_each_pair's_order": {"agree": 1, "disagree": 0}, "mean_difference": -0.08, "mean_absolute_difference_as_percent_of_the_mean_size": 0.0, "mean_absolute_difference_in_changes_between_members_as_percent_of_their_mean_size": 0.0}}}, {"quantity": "shift from the substrate's own line, of a surface atom that the species has changed, in eV", "methods_and_checks": ["Plane-wave PAW DFT in VASP 6.6.1, as the difference of total energies with and without a core hole, corrected on a surface for the hole's periodic images. Each functional takes the same structure, which r²SCAN+rVV10 in our DFT code relaxed, mostly from a learned potential's proposal. Each element's binding energies are tied to one measured line, so the functionals' agreement on their size shows little, and it's their changes between members that test them. The runs have a frozen core, and on our test molecules r²SCAN's 2p shifts of Al, Si, P and S were on average 6 to 7% larger than all-electron PySCF's, by up to 0.6 eV, and some metals' were off by as large a share or more. A small shift whose initial- and final-state parts nearly cancel can be off by a larger one. A member with unlike atoms of an element gives the sort that its note names. Unless the quantity names an element, that atom can be of another element from one member to the next, as the one that binds comes first. Outside metals each face has its own zero, its vacuum level, so a change of binding energy between faces includes that of their potentials, and spectra wouldn't show it as it stands. Members can differ in their site and coverage, and their own records have the known errors."], "members": [{"member": "NEtMe", "note": "1s of surface O bonded to 2 La, and to Hf of the species; its own record has a doubt; its sort is unchecked against measurements. Its energy was slow to settle, as La₂O₃'s is without a hole too.", "r²SCAN": 0.44, "HSE06": 0.47, "PBEsol": 0.35}, {"member": "NMe₂", "note": "1s of surface O bonded to 2 La, and to Hf of the species; its own record has a doubt; its sort is unchecked against measurements. Its energy was slow to settle, as La₂O₃'s is without a hole too.", "r²SCAN": 0.44, "HSE06": 0.47, "PBEsol": 0.35}], "agreement": {"margin": 0.1, "all methods": {"on_each_member's_sign": {"agree": 2, "disagree": 0}, "on_each_pair's_order": {"agree": 0, "disagree": 0, "too_close_to_tell": 1}}, "HSE06 against r²SCAN": {"on_each_member's_sign": {"agree": 2, "disagree": 0}, "on_each_pair's_order": {"agree": 0, "disagree": 0, "too_close_to_tell": 1}, "mean_difference": 0.03, "mean_absolute_difference_as_percent_of_the_mean_size": 6.8, "mean_absolute_difference_in_changes_between_members_as_percent_of_their_mean_size": null}, "PBEsol against r²SCAN": {"on_each_member's_sign": {"agree": 2, "disagree": 0}, "on_each_pair's_order": {"agree": 0, "disagree": 0, "too_close_to_tell": 1}, "mean_difference": -0.09, "mean_absolute_difference_as_percent_of_the_mean_size": 20.5, "mean_absolute_difference_in_changes_between_members_as_percent_of_their_mean_size": null}}}]}